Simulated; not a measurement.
{"formula": "Ti3Se4", "space_group": "C2/m", "property": "core-level shift in X-ray photoemission", "of": {"line": "Se 3d", "reference": "2H-NbSe₂, in space group 194"}, "method": {"name": "r²SCAN without spin–orbit coupling, with a core electron lifted to the Fermi level on one atom in a supercell of 42 atoms, and the valence electrons relaxed (ΔSCF). Our own script subtracts the reference crystal's result", "program": "VASP 6.6.1", "known_error": "Our only tests on magnets were ten lines of Fe, Co, Ni, NiO, Co₃Sn₂S₂, CuBi₂O₄ and VN (to which r²SCAN gives moments), of which divalent Cu's lay 1.5 eV below the measured one, and the others from 0.7 below to 0.4 above, while in ionic oxides without moments most lines were about 1 eV too high."}, "notes": ["The spins were started in the crystal's antiferromagnetic order. The reference, 2H-NbSe₂, is calculated with no moments allowed, so any shift includes what the moments themselves do.", "The sites of Se are numbered as the structure lists them, and a value without a site is the mean over its atoms.", "A positive shift is a higher binding energy than the reference's. The initial-state part is from the level's depth in the ground state, and the screening part is positive where the hole is screened less well than in the reference. Satellites, vibrations and surfaces are left out.", "The level's depth is from the crystal's own cell, and the screening part from two runs of the supercell with the same settings, with the hole and without. There the hole's atom is a species of its own, and the others may have softer PAW files.", "The reference was calculated at its measured structure.", "The remaining notes are on the crystal's structure and ground state.", "A real form can lie above another if it is made at high pressure or temperature. DFT can also misrank two forms, as r²SCAN puts rutile above anatase, and hcp Co above bcc.", "Without a U, r²SCAN can turn an insulating sulfide or selenide with moments into a metal, as r²SCAN did GaV₄S₈ in our tests, though most such metals had no gap in HSE06 either.", "r²SCAN can give a metal moments that are too large, or that the real one lacks, and can choose the wrong order."], "caution": "The crystal's structure or ground state is in some doubt; see the notes after the results.", "values": {"binding_energy_from_the_fermi_level_eV": 54.15, "binding_energy_shift_eV": 1.05, "initial_state_part_eV": 0.86, "screening_part_eV": 0.19, "binding_energy_from_the_fermi_level_by_site_eV": {"Se1": 54.04, "Se2": 54.26}, "binding_energy_shift_by_site_eV": {"Se1": 0.94, "Se2": 1.16}, "initial_state_part_by_site_eV": {"Se1": 0.78, "Se2": 0.95}, "screening_part_by_site_eV": {"Se1": 0.16, "Se2": 0.21}, "counted_from": "the Fermi level", "reference_counted_from": "the Fermi level"}, "structure": {"cell": {"a": 13.639, "b": 3.615, "c": 6.459, "beta": 117.57}, "sites": [["Ti", "2a", 0, 0, 0], ["Ti", "4i", 0.2523, 0, 0.2944], ["Se", "4i", 0.1133, 0, 0.4523], ["Se", "4i", 0.3656, 0, 0.0291]], "relaxed_in": "r²SCAN", "starting_structure": "a calculated one from the Materials Project"}, "ground_state": {"method": "r²SCAN", "program": "our DFT code", "energy_above_hull_meV_per_atom": 10, "magnetic_order": "antiferromagnetic", "kind_of_order_is_decided_in_this_method": false}, "notes_on_the_results": {"notes": ["The remaining notes are on the crystal's structure and ground state.", "The crystal lies 10 meV per atom above another structure of this formula, one from the Materials Project in space group P6_3/m.", "The magnetic order is undecided, since the lowest states are too close to rank with confidence."]}, "run_times": {"this_property": ["VASP, r²SCAN ground state with its core levels, 2 runs: 56 s (6 atoms, 784 k-points) and 18 min (14 atoms, 400 k-points, spin-polarised) on 16 vCPUs.", "VASP, r²SCAN ΔSCF core-level binding energy from a ground state and a core-hole run, 3 runs: from 11 min (54 atoms, 3×3×3 k-mesh) to 94 min (42 atoms, 32 k-points, spin-polarised) on 16 vCPUs, summing to 2.2 h.", "Together these used 40 vCPU-hours.", "Its runs, timed or not, include those on its reference."]}}